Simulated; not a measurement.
{"formula": "MoPt2Ge2Si", "space_group": "Pmc2_1", "property": "electric field gradients and quadrupole couplings", "method": {"name": "r²SCAN", "program": "dft", "known_error": "These runs use's own PAW data, which differ from the ground state's."}, "notes": ["The gradients are for atoms at rest. Vzz is the tensor's principal value of largest size. A coupling is the size of eQVzz/h, for the isotope's tabulated quadrupole moment Q (Stone, IAEA, INDC(NDS)-0833, 2021). A site's number counts its element's sites in the structure's order.", "Spin–orbit coupling is left out, which can move the gradients at and beside Pt. In our tests it moved some heavy elements' by next to nothing, and Bi's in Bi₂Se₃ by over half."], "caution": "Some of these results are doubtful; see the notes after them.", "structure": {"cell": {"a": 3.584, "b": 9.295, "c": 5.582}, "sites": [["Mo", "2a", 0, 0.1077, 0], ["Pt", "2a", 0, 0.2138, 0.4865], ["Pt", "2b", 0.5, 0.4654, 0.5002], ["Ge", "2a", 0, 0.3754, 0.8389], ["Ge", "2b", 0.5, 0.0637, 0.6745], ["Si", "2b", 0.5, 0.2785, 0.1901]], "relaxed_in": "r²SCAN", "starting_structure": "a calculated one from the Open Quantum Materials Database"}, "values": {"sites": {"Mo": {"Vzz_1e21_V_per_m2": -3.97, "asymmetry": 0.48, "isotope": "95Mo", "quadrupole_coupling_size_MHz": 2.11, "highest_NQR_line_MHz": 0.609}, "Pt1": {"Vzz_1e21_V_per_m2": 8.96, "asymmetry": 1.0}, "Pt2": {"Vzz_1e21_V_per_m2": -8.51, "asymmetry": 0.81, "Vzz_axis": "towards a neighbouring Si"}, "Ge1": {"Vzz_1e21_V_per_m2": -7.93, "asymmetry": 0.48, "isotope": "73Ge", "quadrupole_coupling_size_MHz": 37.6, "highest_NQR_line_MHz": 6.15}, "Ge2": {"Vzz_1e21_V_per_m2": -10.5, "asymmetry": 0.91, "isotope": "73Ge", "quadrupole_coupling_size_MHz": 49.7, "highest_NQR_line_MHz": 7.7}, "Si": {"Vzz_1e21_V_per_m2": 3.57, "asymmetry": 0.77}}}, "ground_state": {"method": "r²SCAN", "program": "dft", "energy_above_hull_meV_per_atom": 8, "magnetic_order": "none"}, "notes_on_the_results": {"notes": ["By Löwdin's projections in the DFT code, Pt1's d orbitals hold 8.94 electrons, and dxy + dx²−y² − (dxz + dyz)/2 − dz² is −0.03, with z along the axis of Vzz; Pt2's d orbitals hold 8.95 electrons, and dxy + dx²−y² − (dxz + dyz)/2 − dz² is +0.03, with z along the axis of Vzz. These counts move charge from anions to cations, so they compare only between sites with like neighbours, and to about 0.03 electron. A positive imbalance makes Vzz more positive, but uneven p orbitals, which aren't counted, often outweigh it.", "The gradient at Pt1 and Pt2 is what is left of large parts that cancel.", "At Mo, Ge1, Ge2 and Si, a coarser mesh of k-points may change the gradient by up to a quarter, or by 0.04 × 10²¹ V/m² where it is small.", "We haven't compared a gradient at Pt1 and Pt2 with measurement, so the known error doesn't cover it.", "Where the asymmetry is near 1, Vzz's sign and axis say little."]}, "run_times": {"this_property": ["r²SCAN single point with electric field gradients (12 atoms, 1,040 k-points): 4.5 min on 4 vCPUs (Intel Xeon).", "r²SCAN single point with electric field gradients on a coarser k-mesh as a check (12 atoms, 462 k-points): 2.7 min on 4 vCPUs (Intel Xeon).", "r²SCAN single point (12 atoms, 462 k-points): 86 s on 4 vCPUs (Intel Xeon).", "Together these used 34 vCPU-minutes."]}}